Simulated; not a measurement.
{"property": "adsorption energy", "adsorbate": "NF3", "adsorbate_name": "nitrogen trifluoride", "adsorbate_formula": "F3N", "surface": "bare monoclinic HfO₂(001)", "series": ["Adsorption of fluorinating gases on bare monoclinic HfO₂(001), changing the gas", "Adsorption of the compounds MF3 on bare monoclinic HfO₂(001), changing the central atom M", "Adsorption of NF3 on monoclinic HfO₂(001), changing how the surface is ended"], "definition": "The energy of the slab with one adsorbate, less those of the relaxed clean slab and the free adsorbate, so that a negative one means binding. It has no zero-point, thermal or spin–orbit term.", "method": "Plane-wave PAW DFT, with a dipole correction and Gaussian smearing of 0.01 eV, extrapolated to none. r²SCAN+rVV10 relaxed the slabs at a cutoff of 570 eV with the Γ point. rev-vdW-DF2, RPBE-D3, HSE06-D3 and ωB97M-V are self-consistent single points on those structures, at 510 eV (570 for ωB97M-V). D3 is the dftd3 library's, with zero damping for RPBE and Becke–Johnson damping for HSE06. The free adsorbate is in a box, at Γ. The DFT code's cutoffs are the middle of a smooth edge, and its single points have its search for lower electronic states. The slab's runs have no spin, and that with the adsorbate was tested for a magnetic state.", "slab": "The slab was cut from the bulk crystal, with 4 trilayers, of which the lowest is held. Its back is bare and relaxed. Its cell has 64 O and 32 Hf, and one adsorbate on one side, which is 0.95 per nm².", "search": "The learned potential PET-MAD with D3 and another learned potential proposed poses from 208 starts and 48 further moves. DFT took a few steps in 13 trials, and went on to relax 6. The search was for the whole molecule, and didn't look for its reactions, whose products may lie much lower. Starts were put in contact, so a barrier may lie between the gas and a structure here.", "known_errors": "Against 25 measured energies of small molecules on bare MgO, TiO₂ and ZnO, r²SCAN+rVV10 passed our check. It missed them by 0.12 eV on average (20% of their mean), always binding too strongly, and changes between like cases by 0.08 eV (23%). The other methods' errors in the energies were 9% in rev-vdW-DF2, 17% in RPBE-D3, 24% in HSE06-D3 and 19% in ωB97M-V. None of those adsorbates had F, so this case counts as unchecked. In 76 adsorptions of molecules on silicon and, less often, its oxide and nitride, mostly weak ones, the mean differences from our values corrected to CCSD(T) were 8% (0.05 eV) for r²SCAN+rVV10, 10% for rev-vdW-DF2, 12% for ωB97M-V, 15% for RPBE-D3 and 17% for HSE06-D3. In 70 random cases, two searches that were at least as thorough as this one differed by over 0.05 eV in five (by up to 1.2 eV, or about 50%), and in a sixth only one of them found a minimum with the molecule whole. So a lower structure is missed in a few per cent or more. In 25 cases, 1.3 to 2 times the area moved the energy by 0.02 eV on average (1%), and 0.19 at most. In 27 cases on nine crystalline faces, a slab half as thick again moved it by 0.01 eV on average (1%) and 0.08 at most, but on rutile TiO₂(110) the thickness moved it by up to 0.3 eV (12%).", "notes": ["The energies here count from a higher, metastable form."], "adsorption_energy_eV": {"r²SCAN+rVV10": -0.51, "rev-vdW-DF2": -0.33, "RPBE-D3": -0.12, "HSE06-D3": -0.23, "ωB97M-V": -0.38}, "agreement": "The 5 functionals agree on the sign. They span 0.39 eV, or 76% of r²SCAN+rVV10's value.", "lower_product_from_another_start": {"about": "So in r²SCAN+rVV10 the whole adsorbate is at best metastable. The barrier to this wasn't calculated and may be high, and other products may lie lower.", "binding": "It is split into N (bonded to the surface's O) and 3 × F (bonded to the surface's Hf). Within the adsorbate 3 F–N bonds opened. Within the slab 3 Hf–O bonds opened and 2 Hf–O bonds formed.", "energy_from_the_same_zero_eV": {"r²SCAN+rVV10": -8.55, "rev-vdW-DF2": -7.71, "RPBE-D3": -7.02, "HSE06-D3": -8.34, "ωB97M-V": -8.67}}, "in_r²SCAN+rVV10": {"geometry": {"about": "A bond here is a distance within 0.4 Å of the sum of two covalent radii, or 0.3 Å with H.", "binding": "1 of its F is bonded to 1 Hf of the surface.", "bonds_to_the_surface": {"adsorbate F (which had bonds to 1 N) to surface Hf (which had bonds to 5 O)": {"ang": [2.41], "bond_index_ICOBI": [0.17]}}, "height_of_its_lowest_F_over_the_outermost_O_ang": 1.12, "its_most_changed_bonds_free_and_adsorbed_ang": {"F–N": [[1.381, 1.532], [1.381, 1.342], [1.381, 1.349]]}, "largest_move_in_the_slab_but_for_H_ang": {"O": 0.08}, "shortest_distance_to_its_periodic_images_ang": 8.72}, "parts_of_the_energy_eV": {"straining_the_slab": 0.05, "straining_the_adsorbate": 0.19, "joining_the_two_in_those_shapes": -0.75}, "rVV10's_term_within_the_whole_eV": -0.21, "bader_charges_e": {"net_on_the_adsorbate's_atoms": -0.03, "at_its_closest_bonds_before_and_after": {"adsorbate F (which had bonds to 1 N)": [-0.29, -0.42], "surface Hf (which had bonds to 5 O)": [2.65, 2.68]}}, "dipole_of_the_free_adsorbate_debye": 0.22, "shift_of_the_vacuum_level_on_adsorption_eV": -0.54, "vibrations": {"about": "Harmonic and unscaled. The slab is fixed. Modes against the surface are rough, and those under 100 cm⁻¹ aren't listed.", "free_per_cm": [1048, 856, 853, 647, 484, 484], "adsorbed_per_cm": [1058, 901, 710, 621, 446, 399, 176, 126], "change_of_zero_point_energy_on_adsorption_eV": 0.02}, "other_relaxed_structures": [{"binding": "Its N is bonded to 1 Hf of the surface.", "closest_bonds": ["adsorbate N (which had bonds to 3 F) to surface Hf (which had bonds to 5 O), 2.63 Å"], "energy_from_the_same_zero_eV": -0.45}, {"binding": "No atom of it is within bonding distance of the surface, and it has no ordinary hydrogen bond.", "energy_from_the_same_zero_eV": -0.31}], "structure": {"about": "In Å, from the slab's nearest atom, with z along the outward normal.", "cell_ang": [[10.179, 0.0, 0.0], [0.0, 10.368, 0.0], [0.0, 0.0, 27.0]], "adsorbate": ["N -0.03 -2.16 2.69", "F -0.96 -2.62 3.55", "F 0.61 -1.23 3.43", "F -0.92 -1.24 1.85"], "nearest_atoms_of_the_slab": ["Hf 0.00 0.00 0.00", "O -1.21 1.33 0.86", "O 1.61 -1.24 0.57", "O -1.23 -3.96 0.87", "Hf -2.37 -2.62 -0.22", "O -3.58 -1.26 0.60", "O -0.79 -1.54 -1.13", "Hf 2.74 -2.63 -0.26", "Hf 0.02 -5.19 -0.04", "O 1.27 -3.89 -0.79"]}}, "orbital_levels_from_the_vacuum_eV": {"about": "A thin slab's edges differ from a thick crystal's, and may be those of either face. An empty level within 1.2 eV of the vacuum is left out.", "r²SCAN+rVV10": {"clean_slab_over_the_whole_zone": {"highest_filled": -7.39, "lowest_empty": -3.16}, "free_adsorbate": {"highest_filled": -9.03}, "with_the_adsorbate_on_the_mesh": {"highest_filled": -6.86, "lowest_empty": -4.16, "shares_of_those_on_the_adsorbate": [0.0, 0.95]}}, "HSE06": {"clean_slab_over_the_whole_zone": {"highest_filled": -8.09, "lowest_empty": -2.76}, "free_adsorbate": {"highest_filled": -10.1}, "with_the_adsorbate_on_the_mesh": {"highest_filled": -7.57, "lowest_empty": -3.5, "shares_of_those_on_the_adsorbate": [0.0, 0.94]}}}, "runs_below": "They are those on the slab with its adsorbate, and any that ran out of memory. The references' had like inputs, and are left out with their warnings. The first steps were stopped after six on purpose, which the DFT code can call a failure.", "run_times": ["relaxations with a learned potential, and not DFT (100 atoms): 31 s on one shared H100.", "search for poses with the learned potential PET-MAD-S 1.6.0 and D3 (100 atoms): 824 s on 16 vCPUs (AMD EPYC).", "r²SCAN+rVV10 first steps from several poses in the DFT code, 4 runs (100 atoms): 167 to 638 s each on 8 vCPUs (AMD EPYC, Intel Xeon).", "r²SCAN+rVV10 relaxation, 3 runs (100 atoms): 157 to 547 s each on 8 vCPUs (Intel Xeon).", "r²SCAN+rVV10 forces at displaced structures, for vibrations, in the DFT code (100 atoms): 840 s on 8 vCPUs (AMD EPYC).", "r²SCAN+rVV10 single point, 5 runs (100 atoms): 218 to 499 s each on 8 vCPUs (AMD EPYC, Intel Xeon).", "rev-vdW-DF2 and RPBE single points, 2 runs (100 atoms): 28 to 114 s each on 8 vCPUs (AMD EPYC, Intel Xeon).", "HSE06 single point, 2 runs (100 atoms): 419 to 871 s each on 8 vCPUs (AMD EPYC, Intel Xeon).", "ωB97M-V single point, 2 runs (100 atoms): 1,871 to 2,436 s each on 8 vCPUs (AMD EPYC)."]}